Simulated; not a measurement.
{"title": "The residual resistivity of amorphous Co65Al35", "composition, at.%": {"Co": 65.0, "Al": 35.0}, "series": ["The residual resistivity of amorphous Co–Al"], "method": "The Kubo–Greenwood formula, summed by our own script on the levels and velocities of plane-wave PAW DFT in VASP 6.6.1, in PBEsol, r²SCAN and LDA, all on structures that PBEsol relaxed at 400 eV on 2×2×2 k-points. Each method has one self-consistent run on each cell, on 8 other inequivalent k-points, at 400 eV, with a Gaussian smearing of 0.1 eV and the PBE PAW datasets Al and Co. The moments are collinear and began parallel, but were free to turn over, and no other magnetic order was tried. Each spin's resistivity is fitted alone, and the two are combined in parallel, as if no spin flipped. PBEsol comes first, since r²SCAN tends to overestimate metals' moments. A periodic cell conducts perfectly by itself, so each one's conductivity, as a mean over directions, was summed with an added scattering rate η of 0.1 to 0.5 eV (a Lorentzian's half width), and fitted to 1/(ρ + aη) + cη. The result is the cells' mean ρ, and the extrapolation is our own. The atoms are at rest, so it leaves out phonons, as well as grain boundaries, surfaces, spin–orbit coupling and localisation beyond the cell.", "structures found by": "Three glasses of 140 atoms in a cube were quenched on the learned potential PET-MAD-XS, which has no spin, with every mass set to 40 u. Each random packing was held at 3200 K for 4 ps, cooled to 960 K at a fixed volume, in 20 ps, and then further at zero pressure. The learned potential PET-MAD relaxed its atoms, and PBEsol then relaxed those and its volume. That is a far faster quench than any real one, and a deposited film may be less dense, differently ordered, partly crystalline or of several phases.", "our tests": "We haven't tested the size of the glass's cell, or the speed of its quench.", "lab check": "This method missed its lab check on glasses. r²SCAN (or PBEsol, for one with moments) was off by a factor of 1.5 on average, where our limit for passing is 1.35, against the measured resistivities of 14 amorphous alloys of transition metals with Si, Al or N. It was too low for 12 of them, and sevenfold too low for the richest in Si. It also put two of Ti with Si in the wrong order, among three pairs that differ only in composition. All were of two elements, only one had N, and none had Cu, Ru, Rh, Ir, B, C, O or two transition metals.", "doubts": ["Its moments began parallel, and its electrons' spins never flip. Unaligned moments or spin–orbit coupling could raise the value. r²SCAN tends to overestimate metals' moments.", "Some of these results are doubtful; see the notes after them."], "results": {"PBEsol": {"the residual resistivity, in µΩ·cm": 109, "the same from each cell alone, µΩ·cm": [107, 117, 102], "the same from η of 0.2 to 0.6 eV, µΩ·cm": 111, "the same for each spin alone, along the starting moments and against them, as a mean over the cells with spin, µΩ·cm": [170, 310], "states at the Fermi level, per eV and atom": 1.1, "mean and largest size of an atom's moment, μB": [0.63, 1.52], "each cell's net moment and the sum of its atoms' moments' sizes, μB": [[89.2, 91.3], [82.3, 84.5], [86.3, 88.5]]}, "r²SCAN": {"the residual resistivity, in µΩ·cm": 94.2, "the same from each cell alone, µΩ·cm": [90.3, 108, 84.0], "the same from η of 0.2 to 0.6 eV, µΩ·cm": 97.0, "the same for each spin alone, along the starting moments and against them, as a mean over the cells with spin, µΩ·cm": [120, 480], "states at the Fermi level, per eV and atom": 0.68, "mean and largest size of an atom's moment, μB": [0.96, 1.88], "each cell's net moment and the sum of its atoms' moments' sizes, μB": [[132.0, 135.2], [129.0, 132.6], [130.4, 134.0]]}, "LDA": {"the residual resistivity, in µΩ·cm": 119, "the same from each cell alone, µΩ·cm": [115, 125, 117], "the same from η of 0.2 to 0.6 eV, µΩ·cm": 120, "the same for each spin alone, along the starting moments and against them, as a mean over the cells with spin, µΩ·cm": [200, 300], "states at the Fermi level, per eV and atom": 1.2, "mean and largest size of an atom's moment, μB": [0.51, 1.39], "each cell's net moment and the sum of its atoms' moments' sizes, μB": [[74.8, 76.5], [66.2, 67.9], [67.5, 69.2]]}}, "the methods' range, as % of their mean": 23, "the relaxed cells, in PBEsol": {"density, g/cm³": 6.87, "shortest and typical distance from an atom of the first element to the nearest of the second, Å": {"Al–Al": [2.48, 2.67], "Al–Co": [2.26, 2.36], "Co–Co": [2.16, 2.33]}}, "the first cell": {"vectors, Å": [[11.736, 0.0, 0.0], [0.0, 11.736, 0.0], [0.0, 0.0, 11.736]], "atoms, Å": [["Al", 6.52, 0.24, 9.56], ["Al", 2.78, 2.44, 8.59], ["Al", 6.87, 1.59, 3.19], ["Al", 7.01, 6.25, 1.49], ["Al", 4.2, 7.97, 7.61], ["Al", 0.63, 5.21, 0.25], ["Al", 10.67, 8.15, 10.9], ["Al", 3.79, 0.26, 0.58], ["Al", 4.36, 11.65, 3.02], ["Al", 0.48, 1.81, 6.66], ["Al", 9.3, 7.38, 2.85], ["Al", 10.37, 10.71, 10.08], ["Al", 2.71, 11.7, 5.35], ["Al", 7.74, 10.63, 5.43], ["Al", 1.59, 7.61, 7.94], ["Al", 2.62, 2.03, 11.04], ["Al", 11.36, 1.68, 2.42], ["Al", 4.92, 2.65, 1.82], ["Al", 3.0, 10.15, 8.83], ["Al", 9.96, 1.7, 9.85], ["Al", 2.17, 9.94, 1.79], ["Al", 0.75, 9.87, 4.12], ["Al", 7.77, 5.94, 5.39], ["Al", 7.65, 2.16, 8.04], ["Al", 5.6, 9.4, 4.03], ["Al", 7.24, 10.21, 0.79], ["Al", 9.99, 9.83, 7.6], ["Al", 11.53, 4.47, 8.33], ["Al", 0.25, 2.47, 11.69], ["Al", 3.17, 4.2, 0.52], ["Al", 1.46, 2.65, 4.34], ["Al", 4.57, 7.68, 2.24], ["Al", 1.89, 7.72, 5.21], ["Al", 1.55, 8.43, 10.37], ["Al", 5.05, 10.16, 10.88], ["Al", 7.73, 1.73, 5.55], ["Al", 8.73, 4.32, 8.94], ["Al", 9.6, 7.83, 5.99], ["Al", 8.52, 4.45, 0.04], ["Al", 7.17, 6.39, 10.37], ["Al", 9.86, 0.34, 6.29], ["Al", 6.57, 8.14, 6.42], ["Al", 7.95, 9.4, 10.16], ["Al", 5.33, 2.19, 10.89], ["Al", 4.72, 6.24, 11.57], ["Al", 3.67, 6.1, 4.06], ["Al", 4.4, 4.25, 7.56], ["Al", 5.73, 4.19, 4.29], ["Al", 1.09, 0.01, 10.12], ["Co", 10.16, 9.96, 4.9], ["Co", 6.97, 10.95, 3.05], ["Co", 8.51, 7.92, 0.39], ["Co", 10.11, 2.4, 7.59], ["Co", 7.69, 2.52, 10.36], ["Co", 6.51, 0.24, 7.14], ["Co", 1.7, 4.08, 6.73], ["Co", 8.73, 0.03, 8.51], ["Co", 4.92, 5.2, 2.11], ["Co", 2.97, 6.05, 6.44], ["Co", 4.18, 0.38, 7.39], ["Co", 10.1, 5.73, 4.76], ["Co", 5.25, 2.2, 6.06], ["Co", 0.58, 9.81, 8.58], ["Co", 3.96, 4.1, 10.01], ["Co", 3.57, 4.04, 5.31], ["Co", 2.48, 6.04, 1.81], ["Co", 10.78, 0.33, 0.26], ["Co", 11.27, 4.04, 5.95], ["Co", 10.89, 7.65, 8.35], ["Co", 11.41, 7.63, 4.29], ["Co", 5.28, 2.18, 8.47], ["Co", 6.05, 6.88, 3.95], ["Co", 0.34, 6.3, 9.84], ["Co", 7.31, 2.24, 0.85], ["Co", 2.55, 6.19, 10.79], ["Co", 1.3, 0.33, 0.79], ["Co", 0.46, 2.19, 9.17], ["Co", 1.68, 7.85, 2.86], ["Co", 10.97, 3.94, 3.61], ["Co", 2.41, 9.63, 6.56], ["Co", 0.35, 10.98, 6.38], ["Co", 6.09, 8.19, 11.69], ["Co", 6.67, 3.92, 6.65], ["Co", 9.57, 6.28, 9.92], ["Co", 3.97, 0.44, 9.8], ["Co", 11.17, 8.63, 2.01], ["Co", 6.09, 4.29, 0.01], ["Co", 3.18, 8.12, 0.48], ["Co", 3.92, 1.97, 4.09], ["Co", 6.23, 8.12, 9.0], ["Co", 11.63, 6.1, 2.5], ["Co", 4.0, 8.2, 10.0], ["Co", 10.15, 2.28, 4.92], ["Co", 4.86, 9.91, 1.53], ["Co", 10.67, 4.13, 10.55], ["Co", 4.81, 6.14, 9.09], ["Co", 8.39, 0.15, 11.09], ["Co", 2.92, 2.09, 6.33], ["Co", 9.52, 2.22, 0.34], ["Co", 9.02, 9.85, 2.79], ["Co", 9.18, 0.32, 3.92], ["Co", 1.5, 4.0, 10.18], ["Co", 11.19, 0.22, 8.28], ["Co", 4.26, 8.0, 5.32], ["Co", 5.35, 5.97, 6.15], ["Co", 7.05, 6.02, 7.89], ["Co", 2.69, 10.29, 11.23], ["Co", 9.64, 9.98, 0.51], ["Co", 7.9, 8.48, 4.46], ["Co", 3.23, 3.98, 3.06], ["Co", 11.1, 10.96, 2.31], ["Co", 11.65, 0.42, 4.5], ["Co", 1.86, 0.25, 7.84], ["Co", 9.71, 5.86, 7.31], ["Co", 9.08, 2.59, 2.62], ["Co", 1.27, 5.33, 4.41], ["Co", 5.32, 10.17, 8.5], ["Co", 7.05, 3.98, 2.26], ["Co", 1.1, 3.93, 2.23], ["Co", 8.77, 0.32, 1.66], ["Co", 4.84, 10.16, 6.23], ["Co", 6.29, 4.19, 9.28], ["Co", 10.15, 6.24, 0.62], ["Co", 3.17, 9.69, 4.0], ["Co", 8.16, 3.77, 4.36], ["Co", 0.22, 6.26, 6.47], ["Co", 2.38, 5.39, 8.57], ["Co", 0.29, 9.97, 0.08], ["Co", 1.81, 0.26, 3.13], ["Co", 7.0, 8.46, 2.29], ["Co", 7.51, 9.92, 7.81], ["Co", 8.54, 7.8, 8.31], ["Co", 0.86, 7.48, 0.65], ["Co", 6.05, 0.47, 1.11], ["Co", 5.61, 0.21, 4.95], ["Co", 10.63, 3.96, 1.33], ["Co", 0.08, 8.75, 6.38], ["Co", 2.5, 2.09, 1.82], ["Co", 8.93, 3.93, 6.47], ["Co", 9.09, 5.05, 2.6]]}, "notes_on_the_results": {"doubts": ["A glass has some crystalline order, by its bonds' orientations or its Bragg peaks."]}, "run_times": ["melting and quenching, on the learned potential PET-MAD-XS, 3 runs (140 atoms): 1,396 to 1,403 s each on 4 vCPUs (AMD EPYC).", "relaxations with the learned potential PET-MAD, and not DFT, 3 runs (140 atoms): 24 to 33 s each on 4 vCPUs (Intel Xeon).", "PBEsol test for moments, in VASP, 3 runs (140 atoms): 850 to 1,067 s each on 32 vCPUs (AMD EPYC, Intel Xeon).", "PBEsol relaxation, in VASP, 4 runs (140 atoms): 790 to 7,894 s each on 32 vCPUs (AMD EPYC).", "r²SCAN single point with optical matrix elements, in VASP, 3 runs (140 atoms): 4,885 to 6,379 s each on 32 vCPUs (AMD EPYC).", "PBEsol single point with optical matrix elements, in VASP, 3 runs (140 atoms): 2,498 to 3,349 s each on 32 vCPUs (AMD EPYC).", "LDA single point with optical matrix elements, in VASP, 3 runs (140 atoms): 2,028 to 2,968 s each on 32 vCPUs (AMD EPYC, Intel Xeon)."]}